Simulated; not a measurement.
{"formula": "Ba3SrNb2O9", "space_group": "P-3m1", "property": "vacancy", "of": {"defect": "Sr vacancy", "charge": 0}, "method": {"name": "r²SCAN supercell, relaxed in a fixed cell", "program": "dft", "known_error": "In 25 pure metals the vacancy's energy was 0.3 eV from the measured one on average and up to 1.1 eV off, and five vacancies other than O's in compounds with a gap were 0.2 to 1.1 eV too low; no alloy or metallic compound was checked, and of magnetic compounds only two oxides, whose O vacancies were 0.3 and 0.9 eV too high."}, "notes": ["Only the neutral defect was calculated, though in a crystal with a gap a charged one may cost less.", "The remaining notes are on the crystal's structure and ground state.", "A real form can lie above another if it is made at high pressure or temperature. DFT can also misrank two forms, as r²SCAN puts rutile above anatase, and hcp Co above bcc.", "In a wide-gap oxide of Ti, V, Nb, Ta, Mo or W, the gap in r²SCAN is typically 0 to 15% below the measured edge of absorption, by our tests."], "structure": {"cell": {"a": 5.958, "c": 7.643}, "sites": [["Ba", "1a", 0, 0, 0], ["Ba", "2d", "1/3", "2/3", 0.2972], ["Sr", "1b", 0, 0, 0.5], ["Nb", "2d", "1/3", "2/3", 0.8322], ["O", "3e", 0.5, 0, 0], ["O", "6i", 0.1771, 0.8229, 0.7023]], "relaxed_in": "r²SCAN", "starting_structure": "a calculated one from the Materials Project"}, "values": {"formation_energy_with_its_atom_put_in_its_element_eV": null, "element_as": null, "change_of_net_moment_muB": null}, "ground_state": {"method": "r²SCAN", "program": "dft", "energy_above_hull_meV_per_atom": 8, "magnetic_order": "none"}, "notes_on_the_results": {"notes": ["Its energy isn't settled. The crystal itself has a lower form, into which the defect lets it relax. With the atom put back, the supercell of 90 atoms relaxes to 7 meV per atom under the crystal, or 0.60 eV in all. There O has moved furthest, by 0.44 Å, and to within 0.1 Å the space group is C2/c. In a supercell of 90 atoms that repeats every 10.3 Å, the calculation gave 8.60 eV for the vacancy, against fcc Sr (space group Fm-3m, ferromagnetic in r²SCAN, unlike the real metal; the moments lower that metal by about 8 meV per Sr atom). The vacancy is set against the supercell relaxed without it, which lies 0.60 eV under the undistorted crystal. A lone vacancy's energy in this crystal may be very different, so nothing here counts as a value. A learned potential (PET-OMat) finds the crystal itself ready to distort, as DFT does, so DFT started from the undistorted crystal. There was no general search for other minima, and one may be lower. Two further starting structures for DFT had a new bond between two of the vacancy's anions. One of those gave the lowest form. Its lead over the other forms may include the crystal's own gain.", "The remaining notes are on the crystal's structure and ground state.", "The crystal lies 8 meV per atom above another structure of this formula, a measured one (COD 2020161) in space group P6_3/m."]}, "run_times": {"this_property": ["The learned potential PET-OMat, relaxations of a supercell with a vacancy (89 atoms, 1 defect position): 1.8 min on 16 vCPUs (Intel Xeon).", "r²SCAN relaxation in a fixed cell, 5 runs (2×2×2 k-mesh): from 51 s (89 atoms, 8 steps) to 98 s (89 atoms, 12 steps) on 16 vCPUs (AMD EPYC), summing to 5.8 min.", "r²SCAN single point, 8 runs: from 45 s (89 atoms, 2×2×2 k-mesh, spin-polarised) to 66 s (90 atoms, 18 k-points) on 16 vCPUs, summing to 7.3 min.", "r²SCAN single point, 2 runs (15 atoms): 8 s (48 k-points) and 11 s (108 k-points) on 4 vCPUs (AMD EPYC).", "Together these used 4.0 vCPU-hours.", "Its runs, timed or not, include those on the perfect crystal, but not any shared ones behind its element's energy."]}}